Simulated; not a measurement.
{"formula": "CaAgGa2Al2", "space_group": "P-3m1", "property": "optical response and colour of a metal", "method": {"name": "r²SCAN", "program": "dft", "known_error": "In our tests on 21 metals, its reflectance near 633 nm missed the measured one by 4 percentage points in the median, but by 19 to 28 in copper, TiN and AuAl₂, and in an earlier test by 38 in VN."}, "notes": ["The spectrum is that of independent particles, without local fields or spin–orbit coupling. The free electrons' damping isn't calculated, but taken as 0.1 eV. The transitions between bands are smeared by 0.1 eV, and their lifetimes, which would smooth peaks and dips, are left out.", "A reflectance is a flat surface's at normal incidence, and the colour is that of its mirror reflection in daylight. They and ε are means over polarisations. The film is free-standing and has that mean ε, and the sunlight is AM1.5G. The sphere is far smaller than the wavelength, and a value for a range is a mean over photon energy. The dip is the lowest clear local minimum from 390 to 750 nm, and its place is only rough.", "The lowest plasmon is taken as the first energy at which ε₁ rises through zero with an ε₂ under 2, or under 5 if that zero is sharp. The strongest peak of energy loss can lie far higher. Over 8 eV ε₁ often grazes zero, so the plasmon can be many eV wide, and another zero could have counted. Its energy hasn't been tested against measurement."], "values": {"unscreened_plasma_energy_of_free_electrons_eV": 5.31, "least_unscreened_plasma_energy_over_polarisations_eV": 4.85, "polarisation_of_plasmon_and_onset": "along c", "lowest_plasmon_eV": 13.1, "interband_onset_eV": null, "reflectance_percent": {"450 nm": 61, "550 nm": 61, "633 nm": 58, "650 nm": 58}, "permittivity_at_633_nm": {"ε1": 2.2, "ε2": 29}, "dip_in_reflectance": {"wavelength_nm": 420, "reflectance_percent": 58}, "interband_ε2": {"0.5 eV": 32, "0.75 eV": 25, "1 eV": 22, "1.25 eV": 21, "1.5 eV": 30, "2 eV": 29, "3 eV": 19, "5 eV": 5.0}, "colour_CIELAB": {"L*": 82, "a*": -3, "b*": 0, "C*": 3}, "sunlight_absorbed_by_an_opaque_piece_percent": 38, "daylight_through_a_10_nm_film_percent": 14, "width_of_hyperbolic_range_eV": 0.0, "absorption_of_a_small_sphere_in_water_um2_per_um3": {"400 to 700 nm": 12, "700 to 1350 nm": 5.1}, "mean_interband_ε2_from_800_to_2500_nm": 24}, "structure": {"cell": {"a": 4.378, "c": 6.984}, "sites": [["Ca", "1a", 0, 0, 0], ["Ag", "1b", 0, 0, 0.5], ["Ga", "2d", "1/3", "2/3", 0.2489], ["Al", "2d", "1/3", "2/3", 0.6875]], "relaxed_in": "r²SCAN", "starting_structure": "a calculated one from the Alexandria database"}, "ground_state": {"method": "r²SCAN", "program": "dft", "energy_above_hull_meV_per_atom": 124, "magnetic_order": "none"}, "notes_on_the_results": {"notes": ["The free electrons' plasma energy is 5.31 eV (4.8 across c and 6.1 along c). The plasmon is given for light polarised along c, where the crystal conducts best. That polarisation's ε₁ first rises through zero at 1.40 eV, but with an ε₂ of 16 that is too damped to count as a plasmon. The lowest zero that is sharp, or has little loss, is the plasmon at 13.10 eV.", "Up to 8 eV, the mean ε₂ of the transitions between bands has a local peak of 30 at 2.1 eV. For light polarised along c, the ε₂ of the transitions between bands is already over 1 at 0.3 eV, the lowest energy that is looked at, so no onset is given. A clear window, in which it stays under 1 just above the plasmon, is looked for only where the plasmon lies under 5 eV.", "At 633 nm, by axis, ε is 3.5 + 36i across c and −0.44 + 16i along c. Depending on the polarisation, it reflects 61% across c and 51% along c, a contrast of 10 points.", "Between 0.5 and 5 eV, a small sphere of it in water absorbs with its most prominent peak at 1.32 eV, where its cross-section for each volume is 6.1 μm² per μm³ and ε is −4.5 + 13i for the polarisation that absorbs most. By 5 eV that cross-section has risen further, to 88. The sphere's plasmon needs ε₁ near −3.5 and a small ε₂.", "From 1.51 eV to 2.03 eV, ε₁ is negative for one polarisation and positive for another, and that is the widest of several such stretches. But to count as hyperbolic it has to be larger in size than ε₂ in both, and no such range is 0.05 eV wide. Within that stretch it comes nearest at 1.63 eV, where ε is 7.9 + 35i across c and −4.9 + 20i along c."]}, "run_times": {"this_property": ["r²SCAN single point with independent-particle optics (6 atoms, 700 k-points, 71 bands, k·p interpolation between the k-points): 67 s on 4 vCPUs (Intel Xeon)."]}}